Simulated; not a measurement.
{"formula": "C9H18ClN", "space_group": "P2_1", "property": "orbital make-up of the electronic states", "method": {"name": "r²SCAN+rVV10, with Löwdin's projections of the states", "program": "our DFT code", "known_error": "In our tests on 61 crystals, our DFT code and VASP agreed within 0.05 eV on a centre and 1 point on a share nine times in ten, but another choice of orbitals often changes a share by 10 to 60% of itself, and typically moves a centre by 0.1 eV, or by 0.3 for an early metal's d and 0.7 for a metal's p."}, "notes": ["Our DFT code projects the states on free atoms' orbitals, made orthogonal by Löwdin's method, and our own script averages over energy, so counts and shares are approximate.", "A shell's centre is the mean energy of the middle 80% of its filled states, over all its element's atoms, and its marks are the means around their 10% and 90% points. Its count includes its share of the bonds, so a formally empty shell has one too.", "Energies are from the valence-band top, and states are counted down to −12 eV. A shell may have gaps between its marks, so its centre is a mean and needn't be a level. Weight in a distant band can pull a mark far out, and the centre too.", "The shares of the highest filled and the lowest empty state are means over any states that are degenerate with them. Those within 0.3 eV can differ, since a flatter band nearby can outweigh that state.", "The remaining notes are on the crystal's structure and ground state.", "In a crystal of molecules, the gap in r²SCAN+rVV10 was typically 35 to 45% narrower than by G₀W₀ in our tests."], "caution": "Some of these results are doubtful; see the notes after them.", "values": {"filled_shells": {"C 2p": {"electrons_per_atom": 3.0, "centre_eV": -4.37, "lower_mark_eV": -8.4, "upper_mark_eV": -1.7}, "H 1s": {"electrons_per_atom": 0.7, "centre_eV": -5.11, "lower_mark_eV": -10.4, "upper_mark_eV": -2.2}, "N 2p": {"electrons_per_atom": 3.2, "centre_eV": -6.73, "lower_mark_eV": -10.6, "upper_mark_eV": -2.9}, "Cl 3p": {"electrons_per_atom": 5.7, "centre_eV": -0.14, "lower_mark_eV": -0.5, "upper_mark_eV": 0.0}}, "shares_within_0.3_eV_of_the_valence_band_top_percent": {"Cl 3p": 91, "C 2p": 4, "N 2p": 2, "H 1s": 1, "the rest": 2}, "shares_within_0.3_eV_of_the_conduction_band_bottom_percent": {"H 1s": 44, "C 2p": 13, "N 2p": 1, "Cl 3p": 1, "the rest": 42}, "shares_of_the_highest_filled_state_percent": {"Cl 3p": 92, "C 2p": 5, "N 2p": 1, "H 1s": 1, "the rest": 1}, "shares_of_the_lowest_empty_state_percent": {"H 1s": 47, "C 2p": 9, "N 2p": 1, "the rest": 42}}, "structure": {"cell": {"a": 5.941, "b": 10.21, "c": 7.784, "beta": 96.29}, "sites": [["C", "2a", -0.0009, 0, 0.1195], ["C", "2a", 0.0574, 0.1471, 0.1151], ["C", "2a", 0.191, 0.578, 0.6272], ["C", "2a", 0.159, 0.5275, 0.1939], ["C", "2a", 0.2013, 0.6688, 0.9292], ["C", "2a", 0.1349, 0.9276, 0.4142], ["C", "2a", 0.2145, 0.5281, 0.0075], ["C", "2a", 0.3124, 0.6707, 0.7621], ["C", "2a", 0.4272, 0.4479, -0.0031], ["H", "2a", 0.0021, 0.5785, 0.2133], ["H", "2a", 0.0631, 0.6307, 0.5428], ["H", "2a", 0.1734, 0.3843, 0.7107], ["H", "2a", 0.1195, 0.926, 0.0865], ["H", "2a", 0.1399, 0.1908, 0.2338], ["H", "2a", 0.1542, 0.1695, 0.0078], ["H", "2a", 0.0753, 0.9015, 0.5369], ["H", "2a", 0.1471, 0.4267, 0.24], ["H", "2a", 0.2617, 0.7479, 0.0165], ["H", "2a", 0.3075, 0.5315, 0.5474], ["H", "2a", 0.2158, 0.8434, 0.3607], ["H", "2a", 0.3068, 0.7688, 0.706], ["H", "2a", 0.2513, 0.0101, 0.4335], ["H", "2a", 0.298, 0.5756, 0.2733], ["H", "2a", 0.4022, 0.3483, 0.042], ["H", "2a", 0.4791, 0.44, 0.8671], ["H", "2a", 0.4913, 0.6455, 0.7878], ["H", "2a", 0.4343, 0.9919, 0.9179], ["N", "2a", 0.0659, 0.4671, 0.7052], ["Cl", "2a", 0.3387, 0.2301, 0.6234]], "relaxed_in": "r²SCAN+rVV10", "starting_structure": "a measured one from the Crystallography Open Database"}, "ground_state": {"method": "r²SCAN+rVV10", "program": "our DFT code", "energy_above_hull_meV_per_atom": 127, "magnetic_order": "none"}, "notes_on_the_results": {"notes": ["What a shell has below the lowest energy that is counted, as in the 2s bands of N, O and F, is left out, so its count can be short. That limit may run through a band here, so the marks and centres of H 1s and N 2p may depend on it.", "The rest of the states lies in shells that aren't named, such as most elements' outer s, or in no orbital, as between the atoms. At the conduction-band bottom it is so large that the named shells are a poor description.", "The remaining notes are on the crystal's structure and ground state.", "Its volume ends 5% smaller than in the measured structure from which it began. The calculation leaves out thermal and zero-point expansion."]}, "run_times": {"this_property": ["Our DFT code, r²SCAN+rVV10 single point with density of states (58 atoms, 60 k-points, 420-point k-mesh for the density of states): 2.2 min on 16 vCPUs (AMD EPYC)."]}}